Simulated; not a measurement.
{"formula": "Mg4MnTe4S", "space_group": "I-4", "property": "relaxed structure and formation energy", "method": {"name": "r²SCAN+rVV10", "program": "dft", "known_error": "On compounds with a large volume per atom in our tests, it missed measured formation enthalpies by 0.06 eV per atom and volumes by 1.7% on average. Its competing phases and elements may have used any of our builds. Put on one zero, their energies agreed within 0.13 meV per atom in nine of ten, but about one magnetic run in fifty ended in another state."}, "notes": ["A learned potential took the relaxation's first steps, and DFT finished it. No distortion of lower symmetry was looked for, except any that an order of spins or orbitals brings, so the crystal may be unstable against one.", "The values with spin–orbit coupling rest on a further run, with no atom moved and the spins started along c. All the others leave it out.", "The hull is built from a list of measured and predicted phases of these elements, in the same method. Most of those were relaxed by a learned potential and then loosely by DFT, which in a few left the potential's cell as it was.", "In our tests the cohesive energies of 22 transition metals missed by 0.4 eV per atom on average, and a compound carries its elements' errors in proportion.", "Our list of phases has no other structure of this formula, so none was compared.", "Its gap is called direct or indirect in the zone of the magnetic cell, which is twice as large as the crystal's primitive cell and folds its bands.", "Without a U, the gap in r²SCAN+rVV10 of a compound with moments on an open d shell can be several times too narrow.", "With spin–orbit coupling a gap in r²SCAN+rVV10 is usually too narrow, so it needn't be nearer the real one than the gap without.", "r²SCAN+rVV10 can choose the wrong magnetic order, or give one to a crystal that really has none."], "values": {"formation_energy_eV_per_atom": -1.035, "energy_above_hull_meV_per_atom": 36, "cohesive_energy_eV_per_atom": 3.42, "band_gap_eV": 2.6, "gap_is_direct": true, "least_direct_gap_eV": 2.6, "density_g_per_cm3": 3.79, "volume_Å3_per_atom": 30.46, "magnetic_order": "antiferromagnetic", "kind_of_order_is_decided_in_this_method": true, "net_moment_μB_per_formula_unit": 0.0, "formation_energy_with_spin_orbit_eV_per_atom": -1.027, "band_gap_with_spin_orbit_eV": 2.42, "dimensions_of_bonding": 3, "is_polar": false, "nearest_neighbours_Å": {"Mg–S": 2.47, "Mn–Te": 2.72}, "neighbours": {"Mg": "1 S at 2.47 Å and 3 Te (2 at 2.78 and 1 at 2.79 Å) [MgSTe₃ tetrahedron, angles 103 to 115°]", "Mn": "4 Te at 2.72 Å [MnTe₄ tetrahedron]", "Te": "1 Mn at 2.72 Å and 3 Mg (2 at 2.78 and 1 at 2.79 Å)", "S": "4 Mg at 2.47 Å"}, "lowest_mixture_of_other_formulas": [{"formula": "MgTe", "space_group": "P6_3mc", "share_of_atoms": 0.6, "formation_energy_eV_per_atom": -1.029, "structure_is_from": "the Materials Project"}, {"formula": "MgS", "space_group": "Fm-3m", "share_of_atoms": 0.2, "formation_energy_eV_per_atom": -1.699, "structure_is_from": "the Materials Project"}, {"formula": "MnTe", "space_group": "P4/nmm", "share_of_atoms": 0.2, "formation_energy_eV_per_atom": -0.568, "structure_is_from": "our own calculations"}], "energy_above_that_mixture_meV_per_atom": 36}, "structure": {"cell": {"a": 9.867, "c": 6.258}, "sites": [["Mg", "8g", 0.0913, 0.3147, 0.4736], ["Mn", "2a", 0, 0, 0], ["Te", "8g", 0.0997, 0.7963, 0.7529], ["S", "2c", 0, 0.5, 0.25]], "relaxed_in": "r²SCAN+rVV10", "before_relaxation": {"source": "a calculated one, made by putting other elements into a structure from the Materials Project or the Crystallography Open Database and relaxing it with the learned potential PET-OMat", "space_group": "I-4", "cell": {"a": 9.963, "c": 6.305}, "sites": [["Mg", "8g", 0.091, 0.3145, 0.4733], ["Mn", "2a", 0, 0, 0], ["Te", "8g", 0.099, 0.7973, 0.7549], ["S", "2c", 0, 0.5, 0.25]]}}, "notes_on_the_results": {"notes": ["Through its 3 Te and 1 S, Mg shares corners with 9 Mg (Mg–S/Te–Mg 108 to 112°) and 3 Mn. Through its 4 Te, Mn shares corners with 12 Mg.", "The formation energy is relative to hcp Mg, antiferromagnetic δ-Mn (lower in r²SCAN+rVV10 than its usual form), trigonal Te and orthorhombic S₈.", "The MnTe in the mixture lies 12 meV per atom below its usual form, which is in space group P6_3/mmc (COD 1537607)."]}, "run_times": {"relaxation_and_ground_state": ["r²SCAN+rVV10 single point, 4 runs (spin-polarised): from 16 s (10 atoms, 24 k-points, light settings) to 23 s (20 atoms, 12 k-points, light settings) on 4 vCPUs (AMD EPYC), summing to 83 s.", "r²SCAN+rVV10 single point, 3 runs (spin-polarised): from 12 s (20 atoms, 12 k-points, light settings) to 20 s (20 atoms, 80 k-points) on 16 vCPUs (AMD EPYC), summing to 49 s.", "r²SCAN+rVV10 relaxation (10 atoms, 32 k-points, spin-polarised, 4 steps): 14 s on 16 vCPUs (AMD EPYC).", "r²SCAN+rVV10 single point with band energies, 4 runs (20 atoms, spin-polarised): from 13 s (12 k-points, bands at 10 k-points) to 54 s (80 k-points, bands at 38 k-points) on 16 vCPUs (AMD EPYC), summing to 2.1 min.", "r²SCAN+rVV10+SOC single point with band energies, 2 runs (20 atoms, 12 k-points): 2.6 min (bands at 10 k-points) and 20 min (with a search for the band edges over many further k-points) on 16 vCPUs (AMD EPYC).", "Together these used 7.0 vCPU-hours."]}}